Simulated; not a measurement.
{"formula": "TiV2Ni", "space_group": "P4mm", "property": "altermagnetism and spin splitting", "method": {"name": "r²SCAN", "program": "dft", "known_error": "Its classing of a given order agreed with a second analysis for all 137 antiferromagnets in our tests, so it is as sure as the calculated order and structure."}, "notes": ["The remaining notes are on the crystal's structure and ground state.", "r²SCAN can give a metal moments that are too large, or that the real one lacks, and can choose the wrong order."], "values": {"is_altermagnet": false, "largest_spin_moment_within_a_sphere_μB": 1.12}, "structure": {"cell": {"a": 3.013, "c": 5.915}, "sites": [["Ti", "1a", 0, 0, 0], ["V", "1a", 0, 0, 0.5016], ["V", "1b", 0.5, 0.5, 0.2691], ["Ni", "1b", 0.5, 0.5, 0.7504]], "relaxed_in": "r²SCAN", "starting_structure": "a calculated one from the Alexandria database"}, "ground_state": {"method": "r²SCAN", "program": "dft", "energy_above_hull_meV_per_atom": 75, "magnetic_order": "antiferromagnetic"}, "notes_on_the_results": {"notes": ["In the calculated order, spins are opposed in all of the V1–V1 pairs at 3.01 Å and in none at 4.26 Å. An element's sites are numbered as they come in the structure. The real crystal's pattern can be another.", "It isn't an altermagnet, since a translation takes one spin's atoms to the other's, which makes the two spins' bands the same at every k-point. None of the orders that were searched is one."]}}